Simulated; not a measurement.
{"formula": "La2Cu15Zn2", "space_group": "R-3m", "property": "electric field gradients and quadrupole couplings", "method": {"name": "r²SCAN", "program": "dft", "known_error": "In our tests on 74 crystals, 83 quadrupole couplings of various elements lay typically 10% from the measured ones, and within 25% four times in five, though small ones can be far off."}, "notes": ["The gradients are for atoms at rest. Vzz is the tensor's principal value of largest size. A coupling is the size of eQVzz/h, for the isotope's tabulated quadrupole moment Q (Stone, IAEA, INDC(NDS)-0833, 2021). A site's number counts its element's sites in the structure's order."], "caution": "Some of these results are doubtful; see the notes after them.", "structure": {"cell": {"a": 8.611, "c": 12.644}, "sites": [["La", "6c", 0, 0, 0.3499], ["Cu", "9d", 0.5, 0, 0.5], ["Cu", "18f", 0.2916, 0, 0], ["Cu", "18h", 0.1638, 0.8362, 0.1776], ["Zn", "6c", 0, 0, 0.0993]], "relaxed_in": "r²SCAN", "starting_structure": "a calculated one from the Alexandria database"}, "values": {"sites": {"La": {"Vzz_1e21_V_per_m2": 4.88, "asymmetry": 0.0, "isotope": "139La", "quadrupole_coupling_size_MHz": 24.3, "highest_NQR_line_MHz": 5.21}, "Cu1": {"Vzz_1e21_V_per_m2": 2.25, "asymmetry": 0.51, "Vzz_axis": "at 59° to its shortest bond (to Cu)", "isotope": "63Cu", "quadrupole_coupling_size_MHz": 12.0, "highest_NQR_line_MHz": 6.23}, "Cu2": {"Vzz_1e21_V_per_m2": -3.98, "asymmetry": 0.01, "Vzz_axis": "at 21° to its shortest bond (to Cu)", "isotope": "63Cu", "quadrupole_coupling_size_MHz": 21.2, "highest_NQR_line_MHz": 10.6}, "Cu3": {"Vzz_1e21_V_per_m2": -4.05, "asymmetry": 0.73, "Vzz_axis": "at right angles to c", "isotope": "63Cu", "quadrupole_coupling_size_MHz": 21.5, "highest_NQR_line_MHz": 11.7}, "Zn": {"Vzz_1e21_V_per_m2": 1.82, "asymmetry": 0.0, "isotope": "67Zn", "quadrupole_coupling_size_MHz": 5.37, "highest_NQR_line_MHz": 1.61}}}, "ground_state": {"method": "r²SCAN", "program": "dft", "energy_above_hull_meV_per_atom": 32, "magnetic_order": "none"}, "notes_on_the_results": {"notes": ["By Löwdin's projections, Cu1's d orbitals hold 9.78 electrons, and dxy + dx²−y² − (dxz + dyz)/2 − dz² is −0.01, with z along the axis of Vzz; Cu2's d orbitals hold 9.78 electrons, and dxy + dx²−y² − (dxz + dyz)/2 − dz² is 0.00, with z along the axis of Vzz; Cu3's d orbitals hold 9.76 electrons, and dxy + dx²−y² − (dxz + dyz)/2 − dz² is +0.01, with z along the axis of Vzz. These counts move charge from anions to cations, so they compare only between sites with like neighbours, and to about 0.03 electron. A positive imbalance makes Vzz more positive, but uneven p orbitals, which aren't counted, often outweigh it.", "At La and Zn, a coarser mesh of k-points may change the gradient by up to a quarter, or by 0.04 × 10²¹ V/m² where it is small."]}, "run_times": {"this_property": ["r²SCAN single point with electric field gradients, 2 runs (19 atoms): 28 s (400 k-points) and 59 s (864 k-points) on 16 vCPUs (Intel Xeon).", "r²SCAN single point (19 atoms, 400 k-points): 29 s on 16 vCPUs (Intel Xeon).", "Together these used 31 vCPU-minutes."]}}